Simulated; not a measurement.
{"material": "amorphous SiO₂/largely crystalline HfO₂ with an oxide layer of 75% V and 25% La", "family": "dipole layers between amorphous silica and largely crystalline hafnia", "design": {"dopant": "La", "codopant": "V", "share": 75}, "added_cations_1e14_per_cm2": {"La": 1.81, "V": 5.44}, "method": "Learned potentials made this structure. NEP89 quenched the two films, and PET-MAD relaxed them, and then, with every mass set to 25 u, melted the middle of the stack at 5000 K, held it at 3200 K for 4.5 ps, cooled it to 1400 K in 9 ps and then to 100 K, and relaxed it. r²SCAN at 500 eV (PAW, Γ point, dipole correction) then relaxed it for up to 12 steps, towards 0.12 eV/Å. Atoms tagged 0 stayed where the potentials put them, and those tagged 2 moved as one body. The undoped stacks' and crystalline oxides' values were calculated beforehand in the DFT code, with the same PAW files. A threshold shift is the vacuum step of a blank, which is the same stack with a layer of HfO₂, less this stack's.", "check_against_measurements": "This method missed its check: for six elements, differences between mean shifts were 0.32 V off, where 0.25 was allowed and predicting no change gives 0.44. That supports a large change's direction, and not its size. The other quantities are unchecked. No measured shift was compared for V.", "limits": "There is no silicon channel, gate metal or fixed charge, and the layer was put at the interface by hand. The potentials have no explicit long-range electrostatics. PET-MAD's energies favour large dipoles more than r²SCAN's do, so it probably exaggerates differences between layers. The slab's free faces can set its gap. The melt's height is fixed by an assumed volume for each oxide, which the added thickness mostly repeats.", "note": "This is one small glass. Its step scatters from glass to glass by 0.6 to 1.2 V, depending on the layer, so only the mean of many is a prediction. A state's shares are as the DFT code divides it among the atoms, and another division would give other shares.", "zero_of_the_shifts": "The blank only adds HfO₂ to HfO₂, which should shift nothing, yet its vacuum step lies 0.26 ± 0.05 V from that of the stack with no layer, for an unknown cause. So the zero of these shifts is unsure by about that much, and those from the blank were mostly more negative than the measured ones.", "threshold_shift_of_all_cells_V": {"mean": -0.343, "standard_error": 0.073, "cells": 127, "mean_from_the_stack_with_no_layer": -0.077}, "r2SCAN": {"vacuum_step_hafnia_less_silica_eV": -1.41, "slab_gap_eV": 1.921, "highest_filled_state_shares": {"O": 0.95, "Si": 0.0, "Hf": 0.05, "La": 0.0, "V": 0.0}, "lowest_empty_state_shares": {"O": 0.24, "Si": 0.0, "Hf": 0.05, "La": 0.0, "V": 0.71}, "threshold_shift_V": 0.636, "largest_force_left_eV_per_angstrom": 0.087, "dopants": {"La": {"effective_coordination_number": 5.6, "oxygen_bond_angstrom": 2.403, "share_of_its_oxygens_on_Si": 0.38, "share_of_its_oxygens_on_Hf": 0.38}, "V": {"effective_coordination_number": 3.94, "oxygen_bond_angstrom": 1.716, "share_of_its_oxygens_on_Si": 0.12, "share_of_its_oxygens_on_Hf": 0.54}}, "Si_O_Si_bridges": 43, "oxygens_on_one_Si": 10, "O_O_bonds": 0}, "structure_from_the_learned_potentials": {"cell_angstrom": [10.5, 10.5, 30.0], "elements": "O O O O O O Si O O O O Si O Si O O O O O O Si Si O O O Si O O Si Si O O Si O O O Si Si O O O Si O Si O Si O O O O O Si Si Si O O Si Si O Si O Si O Si O O O Si O O O Si O O O Hf O O O Hf Hf Hf O O O Hf Hf O O O O O O O O O O O Hf O O Hf O Hf O Hf O O Hf Hf O O Hf O O Hf Hf Hf O O O O O Hf Hf Hf O O O O O O Hf O O O Hf Hf O O Hf Hf O O La O O O V O O V O V V O O V O O O O O V O O O La O O", "tags": "10001101011011010100010001101011110100110100101110011000110110110010001012112222121121221212222111111221211221212112211222212111121221121112221211111111111111111111111111", "positions_angstrom": [[1.094, 1.439, 13.13], [0.661, 9.747, 8.242], [6.392, 0.08, 5.977], [7.056, 6.276, 7.867], [9.407, 1.262, 11.771], [6.56, 4.224, 9.599], [3.548, 4.322, 8.489], [10.459, 3.087, 14.758], [1.014, 5.761, 5.619], [1.852, 8.142, 9.615], [10.13, 8.58, 13.922], [2.032, 4.522, 5.918], [6.819, 7.772, 10.776], [6.523, 9.208, 9.99], [0.21, 8.219, 6.124], [8.672, 1.968, 9.465], [8.786, 9.761, 6.967], [3.736, 5.382, 9.665], [6.623, 9.384, 8.392], [3.448, 2.837, 9.136], [7.683, 5.137, 8.798], [5.394, 7.958, 11.67], [4.848, 4.446, 7.52], [6.923, 8.059, 6.042], [3.56, 4.6, 5.266], [0.723, 6.906, 9.498], [4.813, 3.892, 11.531], [0.083, 6.417, 8.031], [1.724, 9.808, 9.461], [8.781, 2.547, 7.992], [8.624, 6.813, 12.826], [2.476, 4.82, 12.021], [4.098, 8.428, 18.086], [5.478, 8.512, 13.146], [0.452, 0.403, 5.864], [0.908, 2.886, 10.97], [10.4, 6.648, 6.421], [6.131, 1.59, 6.545], [1.19, 5.408, 9.938], [7.822, 8.008, 15.178], [1.228, 3.154, 5.469], [1.062, 4.484, 11.268], [7.602, 1.926, 7.104], [0.953, 1.858, 6.43], [10.161, 7.378, 10.652], [5.069, 4.354, 5.913], [8.496, 5.632, 10.124], [4.984, 9.198, 10.608], [6.866, 2.189, 11.313], [2.431, 1.623, 7.04], [10.278, 2.245, 7.484], [0.525, 1.421, 11.614], [8.114, 1.284, 10.809], [3.51, 1.493, 8.232], [5.62, 2.829, 5.593], [5.017, 1.381, 7.698], [9.013, 7.385, 14.325], [6.369, 3.713, 11.119], [8.871, 6.285, 5.934], [3.869, 5.194, 11.27], [1.105, 0.161, 10.723], [7.275, 6.494, 6.276], [7.09, 4.553, 12.337], [9.265, 6.244, 11.438], [2.263, 4.556, 7.53], [8.531, 4.134, 7.86], [7.544, 10.308, 10.59], [10.399, 9.663, 6.797], [6.222, 5.468, 5.521], [3.064, 0.186, 9.041], [9.85, 6.274, 15.331], [7.186, 9.444, 6.856], [0.458, 4.507, 17.431], [4.081, 10.169, 24.721], [3.87, 6.446, 21.008], [0.081, 5.309, 19.399], [9.318, 2.522, 22.72], [7.578, 7.728, 24.676], [7.583, 10.171, 24.724], [5.829, 3.77, 24.304], [2.297, 3.159, 20.778], [7.58, 1.111, 23.199], [1.962, 7.441, 14.887], [7.537, 1.651, 21.097], [4.079, 2.476, 24.671], [7.536, 7.984, 18.648], [4.084, 6.356, 23.198], [9.33, 10.492, 22.91], [5.905, 0.662, 16.142], [4.078, 4.919, 24.729], [1.098, 9.138, 20.687], [2.324, 2.516, 22.719], [0.584, 4.916, 24.734], [9.326, 7.77, 22.718], [5.832, 10.493, 22.907], [4.228, 3.764, 20.811], [8.898, 3.762, 19.293], [7.736, 5.56, 21.091], [2.272, 3.509, 17.496], [6.299, 6.245, 18.972], [2.402, 2.187, 19.02], [5.833, 9.021, 24.296], [5.826, 2.519, 22.716], [0.987, 6.54, 16.475], [7.579, 4.92, 24.733], [9.428, 2.246, 20.592], [3.632, 6.897, 18.5], [0.574, 2.474, 24.674], [9.328, 3.77, 24.308], [9.511, 9.144, 20.736], [5.832, 5.24, 22.914], [3.843, 1.211, 21.02], [7.58, 6.359, 23.204], [5.706, 8.611, 18.072], [7.859, 9.827, 17.563], [2.334, 9.018, 24.296], [0.584, 6.353, 23.201], [9.99, 10.129, 17.629], [0.37, 3.805, 20.759], [2.34, 7.765, 22.712], [7.573, 2.477, 24.676], [4.088, 7.726, 24.669], [9.332, 5.243, 22.921], [2.248, 7.438, 20.244], [4.08, 1.107, 23.196], [2.206, 0.198, 19.91], [0.575, 6.486, 20.998], [8.72, 6.1, 18.59], [5.74, 1.101, 18.883], [0.589, 7.724, 24.668], [2.317, 4.742, 19.353], [2.332, 5.238, 22.911], [9.331, 9.022, 24.301], [0.827, 1.362, 21.085], [1.915, 10.25, 14.689], [0.582, 10.165, 24.727], [5.622, 2.2, 20.554], [4.502, 5.293, 19.456], [3.59, 8.88, 16.671], [2.328, 10.49, 22.908], [0.579, 1.106, 23.201], [2.33, 3.769, 24.304], [4.276, 4.179, 17.501], [5.833, 7.768, 22.712], [8.871, 3.84, 16.199], [9.589, 8.505, 18.861], [7.636, 8.537, 20.485], [10.244, 5.044, 12.019], [7.547, 5.039, 19.576], [10.202, 0.756, 15.874], [1.086, 6.868, 18.491], [6.787, 0.785, 17.518], [1.252, 0.087, 18.248], [1.063, 8.876, 14.884], [6.625, 4.167, 14.014], [4.529, 6.578, 11.757], [4.959, 6.474, 15.977], [0.82, 1.664, 14.89], [7.908, 2.031, 17.381], [2.492, 5.128, 15.978], [9.417, 0.415, 19.679], [7.379, 2.804, 14.482], [7.314, 5.24, 15.053], [4.244, 5.043, 15.914], [0.364, 8.59, 16.512], [6.244, 3.843, 19.457], [2.067, 2.221, 16.002], [5.624, 8.856, 15.305], [4.868, 4.136, 14.582], [3.409, 9.119, 19.457]]}, "structure_after_r2SCAN": {"cell_angstrom": [10.5, 10.5, 30.0], "elements": "O O O O O O Si O O O O Si O Si O O O O O O Si Si O O O Si O O Si Si O O Si O O O Si Si O O O Si O Si O Si O O O O O Si Si Si O O Si Si O Si O Si O Si O O O Si O O O Si O O O Hf O O O Hf Hf Hf O O O Hf Hf O O O O O O O O O O O Hf O O Hf O Hf O Hf O O Hf Hf O O Hf O O Hf Hf Hf O O O O O Hf Hf Hf O O O O O O Hf O O O Hf Hf O O Hf Hf O O La O O O V O O V O V V O O V O O O O O V O O O La O O", "tags": "10001101011011010100010001101011110100110100101110011000110110110010001012112222121121221212222111111221211221212112211222212111121221121112221211111111111111111111111111", "positions_angstrom": [[1.303, 1.282, 12.954], [0.661, 9.747, 8.242], [6.392, 0.08, 5.977], [7.056, 6.276, 7.867], [9.454, 1.219, 11.753], [6.584, 4.205, 9.59], [3.548, 4.322, 8.489], [11.348, 3.252, 14.462], [1.014, 5.761, 5.619], [1.896, 8.101, 9.557], [10.453, 8.521, 13.813], [2.032, 4.522, 5.918], [6.821, 7.718, 10.684], [6.531, 9.192, 9.976], [0.21, 8.219, 6.124], [8.674, 1.946, 9.46], [8.786, 9.761, 6.967], [3.77, 5.374, 9.666], [6.623, 9.384, 8.392], [3.448, 2.837, 9.136], [7.683, 5.137, 8.798], [5.417, 7.904, 11.597], [4.848, 4.446, 7.52], [6.923, 8.059, 6.042], [3.56, 4.6, 5.266], [0.762, 6.87, 9.479], [4.905, 3.93, 11.559], [0.083, 6.417, 8.031], [1.752, 9.762, 9.42], [8.781, 2.547, 7.992], [8.81, 6.798, 12.882], [2.505, 4.733, 11.98], [4.827, 8.329, 17.812], [5.686, 8.467, 13.039], [0.452, 0.403, 5.864], [0.918, 2.831, 10.886], [10.4, 6.648, 6.421], [6.131, 1.59, 6.545], [1.223, 5.366, 9.903], [8.421, 7.775, 15.472], [1.228, 3.154, 5.469], [1.094, 4.417, 11.214], [7.602, 1.926, 7.104], [0.953, 1.858, 6.43], [10.24, 7.337, 10.668], [5.069, 4.354, 5.913], [8.525, 5.659, 10.101], [4.989, 9.168, 10.58], [6.896, 2.166, 11.329], [2.431, 1.623, 7.04], [10.278, 2.245, 7.484], [0.566, 1.36, 11.525], [8.14, 1.254, 10.81], [3.51, 1.493, 8.232], [5.62, 2.829, 5.593], [5.017, 1.381, 7.698], [9.461, 7.263, 14.336], [6.436, 3.703, 11.113], [8.871, 6.285, 5.934], [3.9, 5.169, 11.268], [1.088, 0.079, 10.664], [7.275, 6.494, 6.276], [7.312, 4.539, 12.229], [9.323, 6.206, 11.429], [2.263, 4.556, 7.53], [8.531, 4.134, 7.86], [7.545, 10.279, 10.614], [10.399, 9.663, 6.797], [6.222, 5.468, 5.521], [3.064, 0.186, 9.041], [10.47, 6.16, 15.116], [7.186, 9.444, 6.856], [1.225, 4.399, 17.11], [4.808, 10.029, 24.354], [4.609, 6.328, 20.682], [0.82, 5.186, 19.058], [10.044, 2.383, 22.352], [8.304, 7.589, 24.308], [8.31, 10.032, 24.356], [6.555, 3.63, 23.936], [3.034, 3.046, 20.429], [8.307, 0.972, 22.831], [2.497, 7.387, 14.468], [8.274, 1.514, 20.729], [4.806, 2.336, 24.303], [8.314, 7.867, 17.999], [4.81, 6.216, 22.83], [10.057, 10.352, 22.542], [6.512, 0.644, 15.832], [4.804, 4.78, 24.362], [1.795, 9.011, 20.313], [3.05, 2.376, 22.351], [1.31, 4.776, 24.366], [10.052, 7.63, 22.35], [6.559, 10.353, 22.539], [4.961, 3.646, 20.46], [9.65, 3.66, 18.937], [8.519, 5.556, 20.686], [3.028, 3.409, 17.179], [7.068, 6.135, 18.507], [3.099, 2.077, 18.666], [6.56, 8.882, 23.928], [6.553, 2.38, 22.348], [1.687, 6.465, 16.142], [8.305, 4.781, 24.366], [10.155, 2.14, 20.237], [4.404, 6.794, 18.202], [1.3, 2.334, 24.306], [10.054, 3.631, 23.94], [10.174, 8.971, 20.315], [6.559, 5.101, 22.546], [4.55, 1.112, 20.675], [8.307, 6.22, 22.836], [6.425, 8.552, 17.691], [8.583, 9.901, 17.22], [3.061, 8.878, 23.929], [1.311, 6.214, 22.833], [10.738, 10.111, 17.336], [1.103, 3.688, 20.421], [3.066, 7.625, 22.344], [8.3, 2.338, 24.309], [4.814, 7.587, 24.302], [10.058, 5.104, 22.554], [2.972, 7.323, 19.911], [4.807, 0.967, 22.828], [2.927, 0.079, 19.586], [1.289, 6.378, 20.642], [9.505, 5.964, 18.142], [6.349, 0.964, 18.578], [1.316, 7.584, 24.3], [3.057, 4.645, 19.033], [3.059, 5.098, 22.543], [10.058, 8.883, 23.934], [1.548, 1.241, 20.726], [2.343, 10.225, 14.485], [1.308, 10.025, 24.359], [6.355, 2.096, 20.214], [5.276, 5.199, 19.148], [4.226, 8.771, 16.422], [3.055, 10.35, 22.54], [1.306, 0.966, 22.833], [3.056, 3.63, 23.936], [5.02, 4.118, 17.23], [6.56, 7.629, 22.344], [9.643, 3.673, 15.968], [10.335, 8.419, 18.418], [8.367, 8.358, 19.913], [10.271, 4.963, 11.968], [8.303, 4.993, 19.178], [10.79, 1.131, 15.831], [1.844, 6.768, 18.142], [7.407, 0.759, 17.212], [2.035, -0.056, 17.889], [1.553, 8.798, 14.525], [7.271, 3.976, 13.915], [4.489, 6.586, 11.758], [5.66, 6.407, 15.572], [1.465, 1.728, 14.672], [8.344, 2.132, 17.132], [3.228, 5.091, 15.667], [10.161, 0.314, 19.304], [8.159, 2.64, 14.186], [7.965, 5.02, 14.991], [4.964, 4.97, 15.644], [1.016, 8.522, 16.182], [7.022, 3.767, 19.204], [2.869, 2.16, 15.642], [6.157, 8.881, 15.098], [5.541, 3.855, 14.445], [4.164, 9.007, 19.183]]}, "run_times": ["melt and quench of 2 cells with the learned potential PET-MAD, 64 runs (170 atoms): 3,049 to 9,246 s each on 4 vCPUs (AMD EPYC).", "r²SCAN relaxation, 128 runs (170 atoms): 120 to 1,245 s each on 16 vCPUs (AMD EPYC, Intel Xeon).", "HSE06 single point, 4 runs (170 atoms): 857 to 1,393 s each on 16 vCPUs (AMD EPYC, Intel Xeon)."]}